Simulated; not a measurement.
{"formula": "Yb3AuIn3Ge2", "space_group": "P-62m", "property": "surface energy and work function", "of": {"face": "(1 1 -2 0)", "terminations": ["half a plane of In, with AuGe2 at 0.92 Å beneath it as cut", "half a plane of In, with In at 0.92 Å beneath it as cut"]}, "method": {"name": "r²SCAN on a slab", "program": "dft", "known_error": "In our r²SCAN tests, work functions were 0.2 eV too low on average and up to 0.7 (37 faces of 16 crystals), and five elements' mean surface energies within 21% of measurement; compounds' are untested."}, "notes": ["The surface stress is rough: in our test on one face of a metal, it went from 0.8 to 1.9 N/m with the mesh and the thickness.", "The cut leaves half of one plane on each side, and a face that ends in a whole plane can have very different values.", "The cut breaks 14.3 Yb–In (3.29 to 3.46 Å), 7.2 In–Ge (2.81 Å), 7.2 Yb–Ge (3.11 Å), 7.2 Yb–Yb (3.82 Å), 3.6 Au–In (2.86 Å), 1.8 In–In (3.18 Å) and 1.8 Yb–Au (3.07 Å) bonds per nm², for the two new faces together.", "The slab's two sides differ, so its energy and stress are their means, and any pair of numbers is in the order of the terminations.", "The slab is bare and stoichiometric. A learned potential (PET-OMat) chose its cut and starting positions, from which r²SCAN relaxed it, with its middle held. A reconstruction may have been missed, and no other thickness was tried.", "The values leave out spin–orbit coupling.", "The remaining notes are on the crystal's structure and ground state.", "r²SCAN binds trivalent Yb too weakly, by about 0.6 eV for each Yb atom beyond its usual error, and divalent YbCl₂ by 0.4, in our tests against measurement. It also puts Yb's filled 4f levels too high, which narrows the gap of a compound of divalent Yb or closes it."], "caution": "The crystal's structure or ground state is in some doubt; see the notes after the results.", "values": {"mean_surface_energy_J_per_m2": 1.02, "work_function_eV": [4.33, 3.85], "mean_tensile_surface_stress_averaged_over_directions_N_per_m": 0.9, "outer_atoms_move_out_from_slab_middle_A": [{"In": 0.05}, {"In": -0.01}]}, "structure": {"cell": {"a": 7.343, "c": 4.396}, "sites": [["Yb", "3f", 0.4174, 0, 0], ["Au", "1a", 0, 0, 0], ["In", "3g", 0.7503, 0, 0.5], ["Ge", "2d", "1/3", "2/3", 0.5]], "relaxed_in": "r²SCAN", "starting_structure": "a measured one from the Crystallography Open Database", "slab": {"atoms": 54, "thickness_A": 11.0, "surface_cell": {"a": 8.79, "b": 12.72, "gamma": 90.0}}}, "ground_state": {"method": "r²SCAN", "program": "dft", "energy_above_hull_meV_per_atom": 0, "magnetic_order": "none"}, "notes_on_the_results": {"notes": ["Another cut of this face gives 0.93 J/m², as the mean of its two sides.", "The remaining notes are on the crystal's structure and ground state.", "Spin–orbit coupling takes the ground state's density of states at the Fermi level from 0.39 to 0.94 per eV per atom. So large a change may come from a sharp peak, and is then unreliable."]}, "run_times": {"this_property": ["The learned potential PET-OMat, first guess at the structure, which DFT may not use (9 atoms): 8 s on 4 vCPUs (AMD EPYC).", "The learned potential PET-OMat, screening and relaxations of candidate slabs, 3 runs (at most 112 atoms): from 24 s (1 face) to 3.1 min (11 faces) on 16 vCPUs (AMD EPYC), summing to 4.1 min.", "r²SCAN relaxation in a fixed cell, 4 runs (cell with vacuum, 5 steps): from 45 s (18 atoms, 45 k-points) to 1.9 min (54 atoms, 15 k-points) on 16 vCPUs (Intel Xeon), summing to 4.5 min.", "r²SCAN single point, 5 runs: from 37 s (27 atoms, 65 k-points, cell with vacuum) to 1.8 min (18 atoms, 630 k-points) on 16 vCPUs, summing to 5.5 min.", "r²SCAN single point, 3 runs (9 atoms): from 75 s (960 k-points) to 3.9 min (1,170 k-points) on 4 vCPUs (Intel Xeon), summing to 8.9 min.", "Together these used 4.4 vCPU-hours.", "These runs were for 4 cuts of its faces together."]}}